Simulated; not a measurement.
{"formula": "Y5Fe2Te2", "space_group": "Cmcm", "property": "magnetocrystalline anisotropy and orbital moments", "method": {"name": "r²SCAN with spin–orbit coupling, in the projected form, by second variation, summed by tetrahedra", "program": "dft", "known_error": "On 20 ferromagnetic metals in our tests, given their measured structures and orders, it had the measured easy direction for 16 and the anisotropy constant within a factor of two for 10, but another order can reverse its sign. r²SCAN has no unique form for spins that can tilt. On 60 random magnets with small cells, in the DFT code but with smearing, older PAW data and coarser k-meshes, the spin–orbit part in its multicollinear form, which we trust less, differed from the projected form's by a median of 21%, and had the other sign for 6. In the projected form, second variation came within 10% of self-consistent runs for 56 of the 58 of those that had both."}, "notes": ["These values belong to the calculated collinear order, which may well not be the real one, and another order would have others.", "The anisotropy is for 0 K, and includes the dipolar energy. We haven't tested the orbital moments against measurements.", "The remaining notes are on the crystal's structure and ground state.", "r²SCAN+rVV10 can give a metal moments that are too large, or that the real one lacks, and can choose the wrong order."], "values": {"anisotropy_constant_MJ_per_m3": 0.16, "anisotropy_energy_meV_per_magnetic_atom": 0.12, "easy_axis": "c", "hard_axis": "a", "direction_is_clear_of_the_k_point_error": true, "orbital_moments_μB": {"spins along c": {"Y1": 0.0, "Y2": -0.006, "Y3": -0.003, "Fe1": 0.045, "Fe2": 0.046}, "spins along b": {"Y1": -0.003, "Y2": -0.008, "Y3": -0.006, "Fe1": 0.044, "Fe2": 0.051}}}, "structure": {"cell": {"a": 3.993, "b": 15.124, "c": 15.11}, "sites": [["Y", "4c", 0, 0.1065, 0.25], ["Y", "8f", 0, 0.2447, 0.6259], ["Y", "8f", 0, 0.4644, 0.1199], ["Fe", "4c", 0, 0.3248, 0.25], ["Fe", "4c", 0, 0.9056, 0.25], ["Te", "8f", 0, 0.1178, 0.0386]], "relaxed_in": "r²SCAN+rVV10", "starting_structure": "a measured one from the Crystallography Open Database"}, "ground_state": {"method": "r²SCAN+rVV10", "program": "dft", "energy_above_hull_meV_per_atom": 22, "magnetic_order": "antiferromagnetic"}, "notes_on_the_results": {"notes": ["In the calculated order, spins are parallel out to 6.11 Å, and opposed in all of the Fe1–Fe2 pairs at 6.34 Å and in all at 7.49 Å. An element's sites are numbered as they come in the structure. The real crystal's pattern can be another.", "Spin–orbit coupling is added to the collinear state by second variation. In r²SCAN the spin moments within atomic spheres are Y1 ±0.03, Y2 ±0.26, Y3 ±0.27, Fe1 ±2.30, Fe2 ±2.35 μB.", "The easiest direction is c. Spins along b cost 0.116 meV per magnetic atom more, and along a, the hardest, 0.140. The barrier between the first two is K = 0.163 MJ/m³, to within about 0.005 from the k-points and how they are summed.", "In meV per magnetic atom, the energy along b less that along c is made of +0.130 from spin–orbit coupling in second variation with smearing, +0.006 from removing the smearing and −0.020 from the dipolar fields between the atoms (without a sample's shape). Half the change in each element's spin–orbit energy is Y +0.052, Fe +0.072, Te +0.000. That splits what two elements cause together equally between them, and would add up to the first part if second order were exact.", "Orbital moments are means over a site's atoms, projected on orthogonalised (Löwdin) atomic orbitals, in second variation, and positive where parallel to the atom's spin.", "The dipolar part is summed over the spin density of the run without spin–orbit coupling. It leaves out each atom's field on itself, taking an atom to be all the points that lie nearest to it. With touching spheres as the atoms, it would be −0.023 meV per magnetic atom, in place of −0.020.", "In its projected form, r²SCAN sees the spin density only along the direction that is being tested, so a tilt of the spins away from that direction has no exchange field.", "The finest k-mesh has 384 points. The directions' energies are summed on it by tetrahedra, which have no smearing but converge more slowly with the k-mesh. The density, the spin and orbital moments and the elements' shares have a Gaussian smearing of 0.1 eV. The PAW data and the cutoff, of 561 eV, are the defaults of the DFT code."]}, "run_times": {"this_property": ["r²SCAN single point (36 atoms, 48 k-points, spin-polarised): 31 s on 16 vCPUs (Intel Xeon).", "NumPy and SciPy, dipolar sum over the spin density: 12 s on 16 vCPUs (Intel Xeon).", "r²SCAN single point with force-theorem magnetic anisotropy, continued from the converged state, 2 runs (36 atoms, 48 k-points, spin-polarised): 3.2 min and 16 min (384-point k-mesh for the non-self-consistent bands) on 16 vCPUs (Intel Xeon).", "Together these used 5.3 vCPU-hours."]}}